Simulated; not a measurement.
{"material": "amorphous SiO₂/largely crystalline HfO₂ with an oxide layer of 75% Ca and 25% Ti", "family": "dipole layers between amorphous silica and largely crystalline hafnia", "design": {"dopant": "Ti", "codopant": "Ca", "share": 75}, "added_cations_1e14_per_cm2": {"Ca": 5.44, "Ti": 1.81}, "method": "Learned potentials made this structure. NEP89 quenched the two films, and PET-MAD relaxed them, and then, with every mass set to 25 u, melted the middle of the stack at 5000 K, held it at 3200 K for 4.5 ps, cooled it to 1400 K in 9 ps and then to 100 K, and relaxed it. r²SCAN at 500 eV (PAW, Γ point, dipole correction) then relaxed it for up to 12 steps, towards 0.12 eV/Å. Atoms tagged 0 stayed where the potentials put them, and those tagged 2 moved as one body. The undoped stacks' and crystalline oxides' values were calculated beforehand in the DFT code, with the same PAW files. A threshold shift is the vacuum step of a blank, which is the same stack with a layer of HfO₂, less this stack's.", "check_against_measurements": "This method missed its check: for six elements, differences between mean shifts were 0.32 V off, where 0.25 was allowed and predicting no change gives 0.44. That supports a large change's direction, and not its size. The other quantities are unchecked. No measured shift was compared for Ca. Measured with Ti alone, in other stacks: about +0.25 V for 1 nm of its oxide (Maeng et al., Applied Physics Letters 96, 082905, 2010).", "limits": "There is no silicon channel, gate metal or fixed charge, and the layer was put at the interface by hand. The potentials have no explicit long-range electrostatics. PET-MAD's energies favour large dipoles more than r²SCAN's do, so it probably exaggerates differences between layers. The slab's free faces can set its gap. The melt's height is fixed by an assumed volume for each oxide, which the added thickness mostly repeats.", "note": "This is one small glass. Its step scatters from glass to glass by 0.6 to 1.2 V, depending on the layer, so only the mean of many is a prediction. A state's shares are as the DFT code divides it among the atoms, and another division would give other shares.", "zero_of_the_shifts": "The blank only adds HfO₂ to HfO₂, which should shift nothing, yet its vacuum step lies 0.26 ± 0.05 V from that of the stack with no layer, for an unknown cause. So the zero of these shifts is unsure by about that much, and those from the blank were mostly more negative than the measured ones.", "threshold_shift_of_all_cells_V": {"mean": -0.563, "standard_error": 0.072, "cells": 128, "mean_from_the_stack_with_no_layer": -0.298}, "r2SCAN": {"vacuum_step_hafnia_less_silica_eV": -2.993, "slab_gap_eV": 1.642, "highest_filled_state_shares": {"O": 0.95, "Si": 0.04, "Hf": 0.0, "Ca": 0.01, "Ti": 0.0}, "lowest_empty_state_shares": {"O": 0.22, "Si": 0.0, "Hf": 0.04, "Ca": 0.0, "Ti": 0.74}, "threshold_shift_V": 1.298, "largest_force_left_eV_per_angstrom": 0.325, "dopants": {"Ca": {"effective_coordination_number": 4.63, "oxygen_bond_angstrom": 2.344, "share_of_its_oxygens_on_Si": 0.71, "share_of_its_oxygens_on_Hf": 0.46}, "Ti": {"effective_coordination_number": 4.9, "oxygen_bond_angstrom": 1.924, "share_of_its_oxygens_on_Si": 0.18, "share_of_its_oxygens_on_Hf": 0.91}}, "Si_O_Si_bridges": 40, "oxygens_on_one_Si": 16, "O_O_bonds": 0}, "structure_from_the_learned_potentials": {"cell_angstrom": [10.5, 10.5, 29.0], "elements": "O O O O O Si Si O O O O O O O Si O O Si O O O Si Si Si Si O O Si O O O Si O Si O O O O O O O Si O O O Si O Si O O Si Si O O Si O Si O O Si Si O O O Si O Si O O Si O Si O O O O Hf Hf O Hf Hf O O O O O O O O Hf O O Hf Hf O Hf O Hf Hf O O O Hf O Hf Hf O Hf O Hf O O O O Hf O Hf Hf O Hf O Hf O Hf O O O O O O O O O O O O O O O Hf Hf Hf O O O Ca O Ca O O Ca Ca O Ca Ti Ti O O Ca O O O", "tags": "000100001100000111100001011101001111100100100110101111101101001110011110211212212211111222212122211111211222112122121222111211122212112221212112111111111111111111", "positions_angstrom": [[8.595, 2.858, 5.357], [7.49, 2.323, 7.668], [4.572, 2.184, 7.952], [6.05, 8.697, 12.726], [8.938, 7.068, 8.609], [7.246, 3.088, 6.259], [4.482, 1.883, 6.363], [7.182, 4.684, 6.541], [7.924, 3.063, 11.736], [5.302, 10.356, 9.167], [0.291, 10.341, 8.022], [3.583, 8.041, 5.906], [9.866, 8.601, 6.316], [5.073, 6.066, 6.47], [10.054, 2.414, 5.96], [10.055, 4.665, 11.615], [4.917, 4.197, 17.864], [4.785, 1.408, 9.366], [2.953, 3.642, 12.631], [5.875, 2.416, 5.679], [7.478, 7.368, 6.507], [3.532, 6.531, 6.51], [8.811, 2.454, 8.59], [3.466, 9.096, 16.089], [6.568, 6.095, 7.044], [8.788, 3.83, 9.404], [3.523, 8.767, 10.697], [2.678, 3.264, 14.189], [2.935, 6.519, 8.03], [3.284, 4.83, 10.202], [10.207, 0.818, 5.622], [3.209, 9.513, 6.493], [1.886, 5.946, 12.138], [10.138, 8.876, 11.872], [0.74, 9.45, 12.866], [4.011, 2.593, 14.877], [8.991, 1.166, 9.508], [2.65, 5.409, 5.696], [6.499, 6.269, 8.665], [5.709, 2.263, 10.425], [4.184, 0.282, 6.118], [2.167, 3.931, 6.237], [0.954, 5.775, 9.668], [8.343, 9.506, 8.134], [10.048, 2.59, 7.57], [7.658, 6.848, 9.658], [6.27, 1.917, 13.171], [9.527, 10.202, 9.032], [7.796, 5.7, 10.864], [0.786, 3.398, 5.533], [3.278, 5.088, 11.841], [8.378, 0.01, 16.194], [10.059, 9.526, 10.373], [0.646, 6.374, 16.284], [0.544, 5.943, 11.235], [2.064, 4.099, 7.871], [3.743, 9.794, 9.541], [2.15, 10.016, 16.521], [1.741, 9.798, 5.898], [8.645, 4.287, 10.92], [8.673, 8.107, 7.34], [3.147, 9.31, 8.095], [10.252, 7.288, 11.52], [3.312, 0.897, 9.906], [7.202, 9.237, 11.764], [3.262, 2.797, 5.832], [2.335, 5.307, 8.942], [7.284, 8.191, 10.466], [7.142, 0.305, 11.328], [6.71, 1.836, 11.649], [8.647, 9.094, 12.521], [0.245, 10.005, 6.432], [3.871, 2.71, 23.576], [6.928, 9.716, 16.191], [2.628, 2.602, 19.031], [1.43, 2.709, 23.636], [9.22, 0.976, 19.457], [2.579, 4.459, 23.211], [9.079, 7.958, 21.622], [3.734, 1.012, 19.54], [10.491, 6.208, 22.112], [9.12, 9.714, 23.572], [2.854, 7.747, 15.362], [4.998, 2.76, 20.003], [4.471, 8.758, 17.469], [4.98, 9.597, 19.932], [9.59, 9.374, 16.08], [9.119, 2.713, 23.575], [6.678, 2.711, 23.629], [2.578, 0.959, 23.21], [6.359, 0.961, 21.811], [4.865, 6.351, 19.594], [7.825, 4.46, 23.203], [6.185, 6.199, 17.832], [1.43, 9.707, 23.635], [10.492, 2.71, 22.106], [9.082, 0.967, 21.618], [6.311, 2.761, 18.273], [9.3, 7.236, 15.797], [7.831, 2.48, 19.556], [8.024, 0.68, 17.705], [4.153, 9.781, 14.84], [2.578, 7.958, 23.212], [2.365, 4.964, 17.687], [3.523, 4.464, 19.39], [5.241, 6.211, 22.102], [6.355, 4.461, 21.812], [7.826, 7.96, 23.204], [5.212, 0.976, 18.104], [5.048, 4.21, 15.592], [3.831, 0.961, 21.624], [10.214, 4.475, 18.036], [6.679, 6.211, 23.628], [3.872, 9.713, 23.582], [0.767, 6.191, 18.466], [3.83, 7.965, 21.625], [3.531, 7.984, 19.459], [7.828, 0.961, 23.202], [1.107, 0.96, 21.82], [10.494, 9.708, 22.105], [9.832, 6.204, 20.001], [8.997, 4.243, 19.562], [2.876, 4.767, 14.952], [5.241, 2.71, 22.103], [7.252, 4.718, 18.662], [2.448, 9.911, 19.385], [10.283, 2.678, 20.038], [1.105, 4.461, 21.825], [1.432, 6.208, 23.643], [3.874, 6.211, 23.579], [7.821, 9.846, 19.758], [6.68, 9.712, 23.63], [9.968, 7.935, 18.197], [10.267, 9.642, 19.968], [9.076, 4.467, 21.62], [3.828, 4.465, 21.622], [9.12, 6.21, 23.583], [8.735, 1.128, 15.112], [1.107, 7.955, 21.823], [0.908, 9.536, 18.06], [5.24, 9.712, 22.106], [6.353, 9.723, 18.238], [6.455, 2.822, 16.259], [6.357, 7.962, 21.813], [1.369, 2.516, 14.738], [7.885, 3.114, 14.273], [2.293, 6.13, 19.912], [3.746, 8.274, 12.774], [0.143, 0.886, 17.963], [7.687, 6.477, 16.606], [5.593, 0.834, 14.917], [6.748, 6.497, 13.045], [8.834, 6.68, 14.11], [1.142, 2.868, 17.257], [2.595, 6.135, 16.121], [8.794, 8.229, 19.675], [4.476, 5.97, 12.41], [2.112, 7.746, 18.007], [0.541, 0.301, 14.567], [7.128, 7.8, 18.767], [6.362, 4.736, 14.348], [4.641, 6.118, 16.416]]}, "structure_after_r2SCAN": {"cell_angstrom": [10.5, 10.5, 29.0], "elements": "O O O O O Si Si O O O O O O O Si O O Si O O O Si Si Si Si O O Si O O O Si O Si O O O O O O O Si O O O Si O Si O O Si Si O O Si O Si O O Si Si O O O Si O Si O O Si O Si O O O O Hf Hf O Hf Hf O O O O O O O O Hf O O Hf Hf O Hf O Hf Hf O O O Hf O Hf Hf O Hf O Hf O O O O Hf O Hf Hf O Hf O Hf O Hf O O O O O O O O O O O O O O O Hf Hf Hf O O O Ca O Ca O O Ca Ca O Ca Ti Ti O O Ca O O O", "tags": "000100001100000111100001011101001111100100100110101111101101001110011110211212212211111222212122211111211222112122121222111211122212112221212112111111111111111111", "positions_angstrom": [[8.595, 2.858, 5.357], [7.49, 2.323, 7.668], [4.572, 2.184, 7.952], [6.176, 8.812, 12.864], [8.938, 7.068, 8.609], [7.246, 3.088, 6.259], [4.482, 1.883, 6.363], [7.182, 4.684, 6.541], [7.874, 2.993, 11.747], [5.324, 10.306, 9.133], [0.291, 10.341, 8.022], [3.583, 8.041, 5.906], [9.866, 8.601, 6.316], [5.073, 6.066, 6.47], [10.054, 2.414, 5.96], [10.002, 4.558, 11.589], [4.492, 3.719, 17.519], [4.795, 1.355, 9.318], [2.605, 3.431, 12.364], [5.875, 2.416, 5.679], [7.478, 7.368, 6.507], [3.532, 6.531, 6.51], [8.811, 2.454, 8.59], [3.038, 8.692, 15.82], [6.568, 6.095, 7.044], [8.743, 3.816, 9.41], [3.58, 8.707, 10.69], [2.33, 2.848, 13.864], [2.935, 6.519, 8.03], [3.261, 4.819, 10.189], [10.207, 0.818, 5.622], [3.209, 9.513, 6.493], [1.748, 5.895, 12.098], [10.173, 8.72, 11.744], [0.918, 9.072, 12.688], [3.681, 2.145, 14.44], [9.015, 1.168, 9.52], [2.65, 5.409, 5.696], [6.499, 6.269, 8.665], [5.752, 2.221, 10.322], [4.184, 0.282, 6.118], [2.167, 3.931, 6.237], [0.914, 5.718, 9.622], [8.343, 9.506, 8.134], [10.048, 2.59, 7.57], [7.667, 6.813, 9.666], [6.099, 1.803, 13.023], [9.527, 10.202, 9.032], [7.723, 5.63, 10.852], [0.786, 3.398, 5.533], [3.086, 4.929, 11.813], [8.017, -0.397, 15.946], [10.101, 9.471, 10.322], [0.238, 5.936, 16.003], [0.43, 5.832, 11.156], [2.064, 4.099, 7.871], [3.777, 9.744, 9.534], [1.745, 9.629, 16.253], [1.741, 9.798, 5.898], [8.565, 4.226, 10.931], [8.673, 8.107, 7.34], [3.147, 9.31, 8.095], [10.073, 7.153, 11.375], [3.354, 0.84, 9.93], [7.305, 9.217, 11.815], [3.262, 2.797, 5.832], [2.335, 5.307, 8.942], [7.326, 8.119, 10.57], [7.227, 0.259, 11.284], [6.694, 1.769, 11.558], [8.806, 9.166, 12.536], [0.245, 10.005, 6.432], [3.391, 2.245, 23.26], [6.612, 9.229, 15.918], [2.213, 2.144, 18.696], [0.95, 2.244, 23.32], [8.792, 0.535, 19.146], [2.099, 3.994, 22.894], [8.599, 7.494, 21.306], [3.292, 0.554, 19.222], [10.01, 5.743, 21.796], [8.64, 9.249, 23.256], [2.403, 7.352, 15.093], [4.551, 2.311, 19.696], [4.043, 8.326, 17.173], [4.542, 9.133, 19.637], [9.279, 9.01, 15.875], [8.639, 2.248, 23.258], [6.198, 2.246, 23.313], [2.098, 0.494, 22.893], [5.879, 0.496, 21.495], [4.433, 5.878, 19.274], [7.345, 3.995, 22.887], [5.801, 5.742, 17.51], [0.949, 9.242, 23.319], [10.012, 2.246, 21.79], [8.602, 0.502, 21.302], [5.89, 2.29, 17.958], [8.948, 6.87, 15.563], [7.402, 2.035, 19.26], [7.596, 0.288, 17.416], [3.76, 9.361, 14.588], [2.098, 7.492, 22.896], [1.944, 4.512, 17.395], [3.116, 4.015, 19.058], [4.76, 5.746, 21.786], [5.874, 3.996, 21.496], [7.346, 7.495, 22.888], [4.794, 0.51, 17.83], [4.686, 3.723, 15.278], [3.351, 0.496, 21.308], [9.786, 3.997, 17.705], [6.198, 5.746, 23.311], [3.392, 9.248, 23.265], [0.348, 5.722, 18.143], [3.35, 7.5, 21.309], [3.094, 7.53, 19.146], [7.348, 0.496, 22.885], [0.627, 0.495, 21.504], [10.014, 9.243, 21.789], [9.412, 5.732, 19.687], [8.569, 3.788, 19.238], [2.484, 4.29, 14.736], [4.761, 2.246, 21.787], [6.826, 4.252, 18.343], [2.015, 9.455, 19.078], [9.845, 2.23, 19.736], [0.625, 3.996, 21.508], [0.951, 5.743, 23.326], [3.394, 5.746, 23.262], [7.39, 9.394, 19.42], [6.199, 9.246, 23.314], [9.512, 7.469, 17.891], [9.824, 9.18, 19.654], [8.596, 4.002, 21.303], [3.347, 4.0, 21.306], [8.64, 5.745, 23.267], [8.379, 0.728, 14.874], [0.627, 7.49, 21.507], [0.462, 9.1, 17.746], [4.76, 9.247, 21.79], [5.926, 9.281, 17.926], [6.087, 2.371, 15.982], [5.876, 7.497, 21.497], [1.01, 2.085, 14.377], [7.628, 2.867, 14.257], [1.863, 5.684, 19.6], [3.05, 8.028, 12.662], [-0.266, 0.464, 17.682], [7.33, 6.071, 16.342], [5.45, 0.107, 14.235], [6.388, 6.346, 12.982], [8.5, 6.431, 13.838], [0.772, 2.435, 16.925], [2.269, 5.706, 15.848], [8.351, 7.762, 19.352], [4.228, 5.764, 12.533], [1.67, 7.312, 17.705], [0.121, -0.072, 14.272], [6.676, 7.329, 18.503], [6.084, 4.464, 14.265], [4.206, 5.691, 16.144]]}, "run_times": ["melt and quench of 2 cells with the learned potential PET-MAD, 64 runs (162 atoms): 3,599 to 6,695 s each on 4 vCPUs (AMD EPYC, Intel Xeon).", "r²SCAN relaxation, 128 runs (162 atoms): 122 to 796 s each on 16 vCPUs (AMD EPYC, Intel Xeon).", "HSE06 single point, 4 runs (162 atoms): 448 to 781 s each on 16 vCPUs (AMD EPYC, Intel Xeon)."]}